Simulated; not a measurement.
{"formula": "BaMgH4", "space_group": "Cmcm", "property": "elastic stiffness", "method": {"name": "r²SCAN, from the stresses under strains of about 1% with the atoms relaxed, at 0 K", "program": "dft", "known_error": "In our tests of r²SCAN on semiconductors and insulators without moments, the bulk modulus was typically 6% from the measured one (167 crystals), and the shear modulus 4%, mostly too high (57)."}, "notes": ["The constants are the independent ones, in Voigt's notation, with x along a and y in the plane of a and b.", "The first three moduli are a polycrystal's, as Hill's means of Reuss's and Voigt's bounds, and they give the sound speeds and the Debye temperature. The hydrostatic bulk modulus is a single crystal's, in the limit of zero pressure. The minimum conductivity is Cahill's estimate of what vibrations alone would carry in the same solid fully disordered, at high temperature, and isn't the crystal's.", "An elastically stable crystal can still have unstable vibrations.", "The remaining notes are on the crystal's structure and ground state.", "The gap in r²SCAN is typically 20 to 30% too narrow, by our tests."], "values": {"bulk_modulus_GPa": 37.2, "shear_modulus_GPa": 31.0, "young_modulus_GPa": 72.9, "poisson_ratio": 0.17, "elastically_stable": true, "elastic_constants_GPa": {"C11": 79.7, "C12": 4.3, "C13": 31.7, "C22": 81.5, "C23": 6.2, "C33": 95.1, "C44": 18.2, "C55": 52.1, "C66": 25.0}, "density_g_per_cm3": 3.4, "hydrostatic_bulk_modulus_GPa": 36.6, "bulk_modulus_bounds_GPa": [36.6, 37.9], "shear_modulus_bounds_GPa": [28.7, 33.3], "universal_anisotropy_index": 0.83, "bulk_over_shear_modulus": 1.2, "young_moduli_along_x_y_z_GPa": [69.1, 81.0, 82.2], "linear_compressibilities_along_x_y_z_per_TPa": [9.28, 11.3, 6.69], "longitudinal_sound_speed_km_per_s": 4.81, "transverse_sound_speed_km_per_s": 3.02, "mean_sound_speed_km_per_s": 3.33, "debye_temperature_K": 416, "minimum_lattice_thermal_conductivity_W_per_m_K": 1.1}, "structure": {"cell": {"a": 4.17, "b": 13.681, "c": 5.68}, "sites": [["Ba", "4c", 0, 0.3629, 0.25], ["Mg", "4c", 0, 0.0961, 0.25], ["H", "4a", 0, 0, 0], ["H", "4c", 0, 0.5836, 0.25], ["H", "8f", 0, 0.1891, 0.0083]], "relaxed_in": "r²SCAN", "starting_structure": "a calculated one from the Materials Project"}, "ground_state": {"method": "r²SCAN", "program": "dft", "energy_above_hull_meV_per_atom": 5, "magnetic_order": "none"}, "run_times": {"this_property": ["r²SCAN relaxation in a fixed cell for the elastic constants, 7 runs (12 atoms, 144 k-points): from 6 s (1 step) to 13 s (4 steps) on 16 vCPUs (AMD EPYC), summing to 70 s."]}}